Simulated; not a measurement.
{"material": "amorphous Ga₀.₈Zr₀.₂O₀.₉₇N₀.₄₂ on 4H-SiC", "family": "amorphous insulators on GaN and silicon carbide", "design": {"channel": "4H-SiC", "host": "Ga", "guest": "Zr", "share": 0.2, "nitrogen": 0.3}, "what": "one periodic stack of amorphous Ga₀.₈Zr₀.₂O₀.₉₇N₀.₄₂ and 4H-SiC(0001), with two interfaces", "formula": "Ga40Zr10C120H24N24O56Si120", "method": "Quenched from the melt with the learned potential PET-MAD, and partly relaxed in r²SCAN with the channel's inner planes held. The barriers use this stack's line-up, HSE06 edges for the channel, and dielectric-dependent PBE0 edges for the vibrating glass. The channel is two mirrored halves, whose backs are capped with hydrogen and face each other across a gap.", "check_against_measurements": {"summary": "Barriers for holes were compared with 18 photoemission values from three groups, mostly of simple oxides on GaN. A change of insulator within one group's values was 0.63 eV off, against 1.03 eV for predicting no change, but among the metal oxides alone it was hardly better than predicting no change. Barriers for electrons failed the same check (1.6 eV off, no better than no change), and oxynitrides, the interface's own dipole and the other properties are unchecked.", "properties": {"barrier for holes": {"bar": "missed, with an error in a change of 0.63 eV, where 0.5 was allowed and predicting no change gives 1.03", "least_change_taken_as_resolved": "0.65 eV"}}, "failed": {"barrier for electrons": "an error in a change of 1.63 eV, against a bar of 0.50 and 1.60 for predicting no change"}}, "known_limit": "Against 12 measured cases on GaN and SiC, ten of this method's conduction edges were within about 0.8 eV, as often high as low. MgO's was about 3 eV too low, and that of an oxide of Al and Ti 1.5 eV too high. So a change in the barrier for electrons between insulators was no better than predicting none.", "caveats": ["By our own rule, a cell is partly crystallised if its cations' strongest Bragg peak is over half a perfect crystal's. Glassy ones have 0.15 to 0.4 of it, and some lie between.", "The hybrid's gaps of these glasses can miss those of real films by about 2 eV either way. Silica's is 9.9 eV against a measured 8.9 (Afanas'ev and Stesmans, 2000), and MgO's barriers on GaN are 2.3 eV for holes and 0.1 for electrons, against a measured 1.2 and 2.8 (Supardan and colleagues, 2019)."], "quench_ps": 14.1, "partly_crystallised": false, "strongest_bragg_peak_of_the_cations": 0.191, "barriers_ev": {"electrons": -0.986, "holes": 1.556}, "r2scan_gap_at_one_k_point_ev": 1.568, "largest_force_left_ev_angstrom": 0.273, "structure_from_learned_potential": {"lattice_angstrom": [[9.228, 5.328, 0.0], [-9.228, 5.328, 0.0], [0.0, 0.0, 47.869]], "sites_fractional": [["Si", 0.0023, 0.5061, 0.5726], ["Si", 0.1709, 0.8388, 0.5719], ["Si", 0.0026, 0.998, 0.5718], ["Si", 0.1668, 0.3348, 0.574], ["Si", 0.3316, 0.6677, 0.5744], ["Si", 0.3378, 0.1737, 0.5739], ["Si", 0.503, 0.5085, 0.5737], ["Si", 0.6676, 0.8384, 0.5738], ["Si", 0.5012, 0.0025, 0.5724], ["Si", 0.6699, 0.3391, 0.5711], ["Si", 0.8349, 0.6704, 0.5717], ["Si", 0.834, 0.1717, 0.5724], ["C", 0.1689, 0.6699, 0.5596], ["C", 0.3367, 0.0057, 0.5596], ["C", 0.1687, 0.1689, 0.5599], ["C", 0.3334, 0.5025, 0.5603], ["C", 0.4992, 0.8343, 0.5603], ["C", 0.5031, 0.3409, 0.5596], ["C", 0.6682, 0.6727, 0.5599], ["C", 0.8346, 0.0034, 0.5602], ["C", 0.6672, 0.1691, 0.5589], ["C", 0.836, 0.5038, 0.5588], ["C", 0.0025, 0.8342, 0.5583], ["C", 0.0012, 0.3376, 0.56], ["Si", 0.1672, 0.6669, 0.5201], ["Si", 0.3339, 0.0013, 0.5202], ["Si", 0.1674, 0.1673, 0.5204], ["Si", 0.3331, 0.5003, 0.5207], ["Si", 0.4995, 0.833, 0.5205], ["Si", 0.5001, 0.3348, 0.5202], ["Si", 0.6665, 0.6677, 0.5203], ["Si", 0.8332, 0.0004, 0.5203], ["Si", 0.6665, 0.1668, 0.5198], ["Si", 0.8339, 0.5006, 0.5197], ["Si", 0.0006, 0.8335, 0.5195], ["Si", 0.0003, 0.334, 0.5203], ["C", 0.1667, 0.5, 0.5069], ["C", 0.3333, 0.8333, 0.5069], ["C", 0.1667, 1.0, 0.5069], ["C", 0.3333, 0.3333, 0.5069], ["C", 0.5, 0.6667, 0.5069], ["C", 0.5, 0.1667, 0.5069], ["C", 0.6667, 0.5, 0.5069], ["C", 0.8333, 0.8333, 0.5069], ["C", 0.6667, 1.0, 0.5069], ["C", 0.8333, 0.3333, 0.5069], ["C", 0.0, 0.6667, 0.5069], ["C", 0.0, 0.1667, 0.5069], ["Si", 0.1667, 0.5, 0.4673], ["Si", 0.3333, 0.8333, 0.4673], ["Si", 0.1667, 1.0, 0.4673], ["Si", 0.3333, 0.3333, 0.4673], ["Si", 0.5, 0.6667, 0.4673], ["Si", 0.5, 0.1667, 0.4673], ["Si", 0.6667, 0.5, 0.4673], ["Si", 0.8333, 0.8333, 0.4673], ["Si", 0.6667, 1.0, 0.4673], ["Si", 0.8333, 0.3333, 0.4673], ["Si", 0.0, 0.6667, 0.4673], ["Si", 0.0, 0.1667, 0.4673], ["C", 0.1667, 0.6667, 0.4541], ["C", 0.3333, 0.0, 0.4541], ["C", 0.1667, 0.1667, 0.4541], ["C", 0.3333, 0.5, 0.4541], ["C", 0.5, 0.8333, 0.4541], ["C", 0.5, 0.3333, 0.4541], ["C", 0.6667, 0.6667, 0.4541], ["C", 0.8333, 0.0, 0.4541], ["C", 0.6667, 0.1667, 0.4541], ["C", 0.8333, 0.5, 0.4541], ["C", 0.0, 0.8333, 0.4541], ["C", 0.0, 0.3333, 0.4541], ["Si", 0.1667, 0.6667, 0.4147], ["Si", 0.3333, 0.0, 0.4147], ["Si", 0.1667, 0.1667, 0.4147], ["Si", 0.3333, 0.5, 0.4147], ["Si", 0.5, 0.8333, 0.4147], ["Si", 0.5, 0.3333, 0.4147], ["Si", 0.6667, 0.6667, 0.4147], ["Si", 0.8333, 0.0, 0.4147], ["Si", 0.6667, 0.1667, 0.4147], ["Si", 0.8333, 0.5, 0.4147], ["Si", 0.0, 0.8333, 0.4147], ["Si", 0.0, 0.3333, 0.4147], ["C", 1.0, 0.5, 0.4017], ["C", 0.1667, 0.8333, 0.4017], ["C", 0.0, 0.0, 0.4017], ["C", 0.1667, 0.3333, 0.4017], ["C", 0.3333, 0.6667, 0.4017], ["C", 0.3333, 0.1667, 0.4017], ["C", 0.5, 0.5, 0.4017], ["C", 0.6667, 0.8333, 0.4017], ["C", 0.5, 1.0, 0.4017], ["C", 0.6667, 0.3333, 0.4017], ["C", 0.8333, 0.6667, 0.4017], ["C", 0.8333, 0.1667, 0.4017], ["Si", 1.0, 0.5, 0.3621], ["Si", 0.1667, 0.8333, 0.3621], ["Si", 0.0, 0.0, 0.3621], ["Si", 0.1667, 0.3333, 0.3621], ["Si", 0.3333, 0.6667, 0.3621], ["Si", 0.3333, 0.1667, 0.3621], ["Si", 0.5, 0.5, 0.3621], ["Si", 0.6667, 0.8333, 0.3621], ["Si", 0.5, 1.0, 0.3621], ["Si", 0.6667, 0.3333, 0.3621], ["Si", 0.8333, 0.6667, 0.3621], ["Si", 0.8333, 0.1667, 0.3621], ["C", 0.1667, 0.6667, 0.3489], ["C", 0.3333, 0.0, 0.3489], ["C", 0.1667, 0.1667, 0.3489], ["C", 0.3333, 0.5, 0.3489], ["C", 0.5, 0.8333, 0.3489], ["C", 0.5, 0.3333, 0.3489], ["C", 0.6667, 0.6667, 0.3489], ["C", 0.8333, 0.0, 0.3489], ["C", 0.6667, 0.1667, 0.3489], ["C", 0.8333, 0.5, 0.3489], ["C", 0.0, 0.8333, 0.3489], ["C", 0.0, 0.3333, 0.3489], ["H", 0.1667, 0.6667, 0.3266], ["H", 0.3333, 0.0, 0.3266], ["H", 0.1667, 0.1667, 0.3266], ["H", 0.3333, 0.5, 0.3266], ["H", 0.5, 0.8333, 0.3266], ["H", 0.5, 0.3333, 0.3266], ["H", 0.6667, 0.6667, 0.3266], ["H", 0.8333, 0.0, 0.3266], ["H", 0.6667, 0.1667, 0.3266], ["H", 0.8333, 0.5, 0.3266], ["H", 0.0, 0.8333, 0.3266], ["H", 0.0, 0.3333, 0.3266], ["Si", 0.9977, 0.5017, 0.0001], ["Si", 0.1652, 0.8363, 0.0002], ["Si", 0.9995, 0.0053, 0.0009], ["Si", 0.1631, 0.3372, 0.9978], ["Si", 0.3309, 0.6696, 0.9988], ["Si", 0.3361, 0.1705, 0.999], ["Si", 0.5002, 0.503, 0.9997], ["Si", 0.6684, 0.8376, 0.9995], ["Si", 0.4948, 0.9957, 0.9999], ["Si", 0.6663, 0.3377, 0.0017], ["Si", 0.8347, 0.6711, 0.0008], ["Si", 0.8359, 0.1738, 0.0011], ["C", 0.1652, 0.67, 0.013], ["C", 0.332, 0.0013, 0.0132], ["C", 0.1687, 0.1717, 0.0119], ["C", 0.3316, 0.5025, 0.0118], ["C", 0.4993, 0.8338, 0.0129], ["C", 0.4989, 0.3356, 0.014], ["C", 0.6666, 0.6705, 0.0135], ["C", 0.8337, 0.0048, 0.0138], ["C", 0.6632, 0.1664, 0.0125], ["C", 0.8325, 0.5024, 0.0141], ["C", 0.0014, 0.8386, 0.0135], ["C", 0.0006, 0.3374, 0.0141], ["Si", 0.1665, 0.6673, 0.0523], ["Si", 0.333, 0.0001, 0.0525], ["Si", 0.1674, 0.1681, 0.0519], ["Si", 0.3327, 0.5003, 0.0517], ["Si", 0.4997, 0.8331, 0.0523], ["Si", 0.4996, 0.3337, 0.0527], ["Si", 0.6663, 0.6672, 0.0524], ["Si", 0.8334, 0.0007, 0.0528], ["Si", 0.6657, 0.1662, 0.0525], ["Si", 0.8331, 0.5003, 0.0529], ["Si", 0.0004, 0.8342, 0.0527], ["Si", 0.0006, 0.3341, 0.0527], ["C", 0.1667, 0.5, 0.0656], ["C", 0.3333, 0.8333, 0.0656], ["C", 0.1667, 1.0, 0.0656], ["C", 0.3333, 0.3333, 0.0656], ["C", 0.5, 0.6667, 0.0656], ["C", 0.5, 0.1667, 0.0656], ["C", 0.6667, 0.5, 0.0656], ["C", 0.8333, 0.8333, 0.0656], ["C", 0.6667, 1.0, 0.0656], ["C", 0.8333, 0.3333, 0.0656], ["C", 0.0, 0.6667, 0.0656], ["C", 0.0, 0.1667, 0.0656], ["Si", 0.1667, 0.5, 0.1052], ["Si", 0.3333, 0.8333, 0.1052], ["Si", 0.1667, 1.0, 0.1052], ["Si", 0.3333, 0.3333, 0.1052], ["Si", 0.5, 0.6667, 0.1052], ["Si", 0.5, 0.1667, 0.1052], ["Si", 0.6667, 0.5, 0.1052], ["Si", 0.8333, 0.8333, 0.1052], ["Si", 0.6667, 1.0, 0.1052], ["Si", 0.8333, 0.3333, 0.1052], ["Si", 0.0, 0.6667, 0.1052], ["Si", 0.0, 0.1667, 0.1052], ["C", 0.1667, 0.6667, 0.1184], ["C", 0.3333, 0.0, 0.1184], ["C", 0.1667, 0.1667, 0.1184], ["C", 0.3333, 0.5, 0.1184], ["C", 0.5, 0.8333, 0.1184], ["C", 0.5, 0.3333, 0.1184], ["C", 0.6667, 0.6667, 0.1184], ["C", 0.8333, 0.0, 0.1184], ["C", 0.6667, 0.1667, 0.1184], ["C", 0.8333, 0.5, 0.1184], ["C", 0.0, 0.8333, 0.1184], ["C", 0.0, 0.3333, 0.1184], ["Si", 0.1667, 0.6667, 0.1578], ["Si", 0.3333, 0.0, 0.1578], ["Si", 0.1667, 0.1667, 0.1578], ["Si", 0.3333, 0.5, 0.1578], ["Si", 0.5, 0.8333, 0.1578], ["Si", 0.5, 0.3333, 0.1578], ["Si", 0.6667, 0.6667, 0.1578], ["Si", 0.8333, 0.0, 0.1578], ["Si", 0.6667, 0.1667, 0.1578], ["Si", 0.8333, 0.5, 0.1578], ["Si", 0.0, 0.8333, 0.1578], ["Si", 0.0, 0.3333, 0.1578], ["C", 1.0, 0.5, 0.1708], ["C", 0.1667, 0.8333, 0.1708], ["C", 0.0, 0.0, 0.1708], ["C", 0.1667, 0.3333, 0.1708], ["C", 0.3333, 0.6667, 0.1708], ["C", 0.3333, 0.1667, 0.1708], ["C", 0.5, 0.5, 0.1708], ["C", 0.6667, 0.8333, 0.1708], ["C", 0.5, 1.0, 0.1708], ["C", 0.6667, 0.3333, 0.1708], ["C", 0.8333, 0.6667, 0.1708], ["C", 0.8333, 0.1667, 0.1708], ["Si", 1.0, 0.5, 0.2104], ["Si", 0.1667, 0.8333, 0.2104], ["Si", 0.0, 0.0, 0.2104], ["Si", 0.1667, 0.3333, 0.2104], ["Si", 0.3333, 0.6667, 0.2104], ["Si", 0.3333, 0.1667, 0.2104], ["Si", 0.5, 0.5, 0.2104], ["Si", 0.6667, 0.8333, 0.2104], ["Si", 0.5, 1.0, 0.2104], ["Si", 0.6667, 0.3333, 0.2104], ["Si", 0.8333, 0.6667, 0.2104], ["Si", 0.8333, 0.1667, 0.2104], ["C", 0.1667, 0.6667, 0.2236], ["C", 0.3333, 0.0, 0.2236], ["C", 0.1667, 0.1667, 0.2236], ["C", 0.3333, 0.5, 0.2236], ["C", 0.5, 0.8333, 0.2236], ["C", 0.5, 0.3333, 0.2236], ["C", 0.6667, 0.6667, 0.2236], ["C", 0.8333, 0.0, 0.2236], ["C", 0.6667, 0.1667, 0.2236], ["C", 0.8333, 0.5, 0.2236], ["C", 0.0, 0.8333, 0.2236], ["C", 0.0, 0.3333, 0.2236], ["H", 0.1667, 0.6667, 0.2459], ["H", 0.3333, 0.0, 0.2459], ["H", 0.1667, 0.1667, 0.2459], ["H", 0.3333, 0.5, 0.2459], ["H", 0.5, 0.8333, 0.2459], ["H", 0.5, 0.3333, 0.2459], ["H", 0.6667, 0.6667, 0.2459], ["H", 0.8333, 0.0, 0.2459], ["H", 0.6667, 0.1667, 0.2459], ["H", 0.8333, 0.5, 0.2459], ["H", 0.0, 0.8333, 0.2459], ["H", 0.0, 0.3333, 0.2459], ["O", 0.0833, 0.6018, 0.7257], ["O", 0.6609, 0.2609, 0.7042], ["O", 0.1615, 0.8414, 0.8329], ["O", 0.3256, 0.6828, 0.9653], ["Ga", 0.5073, 0.3961, 0.8299], ["O", 0.5373, 0.3714, 0.6594], ["O", 0.5856, 0.0868, 0.8063], ["O", 0.0008, 0.2556, 0.7092], ["N", 0.0194, 0.8666, 0.6647], ["N", 0.5629, 0.1757, 0.9135], ["N", 0.8957, 0.6168, 0.8792], ["Ga", 0.1961, 0.5476, 0.6388], ["Ga", 0.5202, 0.2048, 0.7936], ["O", 0.0158, 0.4352, 0.9101], ["Ga", 0.5297, 0.6945, 0.6345], ["N", 0.1706, 0.7019, 0.6592], ["Ga", 0.6328, 0.0854, 0.8442], ["Ga", 0.0727, 0.6678, 0.7616], ["N", 0.1233, 0.5955, 0.792], ["Ga", 0.5113, 0.1688, 0.9496], ["O", 0.6003, 0.5815, 0.7627], ["Ga", 0.6877, 0.0192, 0.6329], ["Zr", 0.0059, 0.7363, 0.6317], ["O", 0.4784, 0.1453, 0.7562], ["Ga", 0.0143, 0.365, 0.9445], ["N", 0.5603, 0.5871, 0.8186], ["O", 0.8771, 0.7177, 0.8156], ["O", 0.8469, 0.5353, 0.6539], ["N", 0.9878, 0.2727, 0.8227], ["O", 0.6909, 0.7131, 0.6584], ["O", 0.678, 0.3375, 0.6054], ["O", 0.504, 0.5268, 0.6082], ["O", 0.2694, 0.4111, 0.79], ["O", 0.8814, 0.6713, 0.7623], ["O", 0.987, 0.9971, 0.9663], ["N", 0.3594, 0.1942, 0.6094], ["O", 0.4811, 0.7612, 0.7812], ["Ga", 0.8993, 0.0038, 0.886], ["Ga", 0.9786, 0.6808, 0.8433], ["Zr", 0.5919, 0.7644, 0.8453], ["O", 0.7165, 0.7868, 0.879], ["Ga", 0.853, 0.8888, 0.6707], ["O", 0.0012, 0.9804, 0.6056], ["O", 0.3009, 0.4918, 0.7245], ["Ga", 0.2247, 0.6913, 0.8247], ["N", 0.0709, 0.0496, 0.8163], ["O", 0.4307, 0.046, 0.857], ["N", 0.1688, 0.1969, 0.6605], ["N", 0.1638, 0.3262, 0.6098], ["Ga", 0.6405, 0.1701, 0.7357], ["Ga", 0.7184, 0.5841, 0.7934], ["O", 0.1466, 0.3358, 0.9643], ["O", 0.6597, 0.8468, 0.6085], ["O", 0.5122, 0.5014, 0.9663], ["O", 0.8466, 0.1816, 0.9669], ["Zr", 0.9957, 0.8913, 0.7859], ["Ga", 0.0613, 0.7209, 0.6927], ["Ga", 0.3927, 0.4073, 0.7101], ["Ga", 0.6767, 0.5179, 0.9509], ["Ga", 0.7251, 0.4205, 0.8802], ["Ga", 0.0342, 0.1356, 0.6261], ["Ga", 0.013, 0.2259, 0.6727], ["N", 0.5422, 0.373, 0.8662], ["O", 0.187, 0.9099, 0.7085], ["O", 0.6621, 0.3398, 0.9671], ["Ga", 0.2106, 0.2136, 0.7928], ["N", 0.853, 0.0988, 0.9142], ["N", 0.8423, 0.6726, 0.9658], ["O", 0.9341, 0.8704, 0.9148], ["Ga", 0.5098, 0.1726, 0.624], ["O", 0.1741, 0.8392, 0.606], ["O", 0.4766, 0.9881, 0.965], ["N", 0.8645, 0.0566, 0.6536], ["O", 0.8422, 0.9073, 0.7121], ["N", 0.3659, 0.2083, 0.8128], ["Ga", 0.1123, 0.44, 0.7279], ["Ga", 0.9354, 0.0849, 0.8358], ["Ga", 0.3025, 0.808, 0.9435], ["O", 0.8409, 0.672, 0.6053], ["O", 0.8297, 0.1772, 0.6071], ["Ga", 0.3547, 0.8638, 0.6535], ["O", 0.5248, 0.8629, 0.6526], ["Ga", 0.9884, 0.8361, 0.9489], ["O", 0.2132, 0.0982, 0.8735], ["O", 0.51, 0.011, 0.6071], ["N", 0.076, 0.5686, 0.8521], ["O", 0.6599, 0.3946, 0.8037], ["Ga", 0.4507, 0.5776, 0.7853], ["O", 0.3529, 0.1689, 0.9653], ["O", 0.3743, 0.0489, 0.6618], ["O", 0.0179, 0.3199, 0.7584], ["O", 0.6798, 0.8579, 0.966], ["O", 0.588, 0.5431, 0.7066], ["N", 0.7649, 0.2647, 0.8668], ["Zr", 0.6518, 0.9501, 0.7857], ["Zr", 0.3429, 0.3486, 0.6338], ["Ga", 0.0813, 0.4029, 0.7931], ["N", 0.1201, 0.1037, 0.7584], ["Ga", 0.8265, 0.0133, 0.9482], ["O", 0.5966, 0.9636, 0.8779], ["Ga", 0.2238, 0.0406, 0.8373], ["O", 0.3287, 0.6671, 0.609], ["N", 0.3946, 0.753, 0.8451], ["Ga", 0.1925, 0.0427, 0.6752], ["Zr", 0.2638, 0.0538, 0.7396], ["O", 0.8606, 0.6469, 0.7033], ["N", 0.2564, 0.7857, 0.9058], ["Zr", 0.7561, 0.7004, 0.7313], ["O", 0.1611, 0.8418, 0.9647], ["Ga", 0.6974, 0.5519, 0.6728], ["Ga", 0.7096, 0.1358, 0.9003], ["Zr", 0.9243, 0.0981, 0.7404], ["Ga", 0.39, 0.8624, 0.8757], ["N", 0.7272, 0.9638, 0.8268], ["Ga", 0.7991, 0.6977, 0.8974], ["O", 0.3625, 0.5415, 0.6532], ["O", 0.6804, 0.5156, 0.9137], ["Zr", 0.4179, 0.1827, 0.8844], ["O", 0.9927, 0.4941, 0.9668], ["N", 0.348, 0.2131, 0.7073], ["O", 0.8216, 0.9012, 0.769], ["O", 0.0003, 0.514, 0.6074], ["N", 0.7316, 0.086, 0.7513], ["O", 0.658, 0.1804, 0.6485], ["Ga", 0.0829, 0.6105, 0.8923], ["O", 0.1599, 0.8708, 0.7671], ["Ga", 0.9502, 0.3693, 0.8496], ["Ga", 0.5018, 0.2223, 0.6845], ["Zr", 0.8398, 0.364, 0.6352], ["O", 0.0227, 0.3888, 0.6557]]}, "structure_after_r2scan": {"lattice_angstrom": [[9.228, 5.328, 0.0], [-9.228, 5.328, 0.0], [0.0, 0.0, 47.869]], "sites_fractional": [["Si", 0.9972, 0.4995, 0.5722], ["Si", 0.1679, 0.8336, 0.5727], ["Si", 0.0001, 0.9961, 0.5712], ["Si", 0.1634, 0.333, 0.5737], ["Si", 0.3298, 0.6655, 0.5735], ["Si", 0.3334, 0.1695, 0.5725], ["Si", 0.5006, 0.5037, 0.5731], ["Si", 0.6651, 0.8336, 0.5731], ["Si", 0.4986, 0.9977, 0.5711], ["Si", 0.6657, 0.3338, 0.5709], ["Si", 0.8337, 0.6672, 0.5722], ["Si", 0.8297, 0.1659, 0.5721], ["C", 0.1651, 0.6656, 0.5598], ["C", 0.3327, 0.0005, 0.5595], ["C", 0.1655, 0.1676, 0.5595], ["C", 0.3315, 0.5001, 0.5603], ["C", 0.4974, 0.8306, 0.5596], ["C", 0.5006, 0.3371, 0.5592], ["C", 0.6669, 0.6687, 0.5599], ["C", 0.8317, 0.9997, 0.5598], ["C", 0.6646, 0.1655, 0.5586], ["C", 0.8324, 0.4999, 0.5589], ["C", 0.0011, 0.8314, 0.5588], ["C", 0.9974, 0.3328, 0.5598], ["Si", 0.1664, 0.6663, 0.5201], ["Si", 0.3328, 1.0, 0.52], ["Si", 0.1668, 0.1673, 0.5201], ["Si", 0.3327, 0.4997, 0.5205], ["Si", 0.4992, 0.8323, 0.52], ["Si", 0.5001, 0.3344, 0.5199], ["Si", 0.6666, 0.667, 0.5202], ["Si", 0.8327, 0.9998, 0.5201], ["Si", 0.6664, 0.1664, 0.5195], ["Si", 0.8333, 0.5, 0.5197], ["Si", 0.0005, 0.8328, 0.5197], ["Si", 0.9996, 0.3331, 0.5201], ["C", 0.1667, 0.5, 0.5069], ["C", 0.3333, 0.8333, 0.5069], ["C", 0.1667, 1.0, 0.5069], ["C", 0.3333, 0.3333, 0.5069], ["C", 0.5, 0.6667, 0.5069], ["C", 0.5, 0.1667, 0.5069], ["C", 0.6667, 0.5, 0.5069], ["C", 0.8333, 0.8333, 0.5069], ["C", 0.6667, 1.0, 0.5069], ["C", 0.8333, 0.3333, 0.5069], ["C", 0.0, 0.6667, 0.5069], ["C", 0.0, 0.1667, 0.5069], ["Si", 0.1667, 0.5, 0.4673], ["Si", 0.3333, 0.8333, 0.4673], ["Si", 0.1667, 1.0, 0.4673], ["Si", 0.3333, 0.3333, 0.4673], ["Si", 0.5, 0.6667, 0.4673], ["Si", 0.5, 0.1667, 0.4673], ["Si", 0.6667, 0.5, 0.4673], ["Si", 0.8333, 0.8333, 0.4673], ["Si", 0.6667, 1.0, 0.4673], ["Si", 0.8333, 0.3333, 0.4673], ["Si", 0.0, 0.6667, 0.4673], ["Si", 0.0, 0.1667, 0.4673], ["C", 0.1667, 0.6667, 0.4541], ["C", 0.3333, 0.0, 0.4541], ["C", 0.1667, 0.1667, 0.4541], ["C", 0.3333, 0.5, 0.4541], ["C", 0.5, 0.8333, 0.4541], ["C", 0.5, 0.3333, 0.4541], ["C", 0.6667, 0.6667, 0.4541], ["C", 0.8333, 0.0, 0.4541], ["C", 0.6667, 0.1667, 0.4541], ["C", 0.8333, 0.5, 0.4541], ["C", 0.0, 0.8333, 0.4541], ["C", 0.0, 0.3333, 0.4541], ["Si", 0.1667, 0.6667, 0.4147], ["Si", 0.3333, 0.0, 0.4147], ["Si", 0.1667, 0.1667, 0.4147], ["Si", 0.3333, 0.5, 0.4147], ["Si", 0.5, 0.8333, 0.4147], ["Si", 0.5, 0.3333, 0.4147], ["Si", 0.6667, 0.6667, 0.4147], ["Si", 0.8333, 0.0, 0.4147], ["Si", 0.6667, 0.1667, 0.4147], ["Si", 0.8333, 0.5, 0.4147], ["Si", 0.0, 0.8333, 0.4147], ["Si", 0.0, 0.3333, 0.4147], ["C", 1.0, 0.5, 0.4017], ["C", 0.1667, 0.8333, 0.4017], ["C", 0.0, 0.0, 0.4017], ["C", 0.1667, 0.3333, 0.4017], ["C", 0.3333, 0.6667, 0.4017], ["C", 0.3333, 0.1667, 0.4017], ["C", 0.5, 0.5, 0.4017], ["C", 0.6667, 0.8333, 0.4017], ["C", 0.5, 1.0, 0.4017], ["C", 0.6667, 0.3333, 0.4017], ["C", 0.8333, 0.6667, 0.4017], ["C", 0.8333, 0.1667, 0.4017], ["Si", 1.0, 0.5, 0.3621], ["Si", 0.1667, 0.8333, 0.3621], ["Si", 0.0, 0.0, 0.3621], ["Si", 0.1667, 0.3333, 0.3621], ["Si", 0.3333, 0.6667, 0.3621], ["Si", 0.3333, 0.1667, 0.3621], ["Si", 0.5, 0.5, 0.3621], ["Si", 0.6667, 0.8333, 0.3621], ["Si", 0.5, 1.0, 0.3621], ["Si", 0.6667, 0.3333, 0.3621], ["Si", 0.8333, 0.6667, 0.3621], ["Si", 0.8333, 0.1667, 0.3621], ["C", 0.1667, 0.6667, 0.3489], ["C", 0.3333, 0.0, 0.3489], ["C", 0.1667, 0.1667, 0.3489], ["C", 0.3333, 0.5, 0.3489], ["C", 0.5, 0.8333, 0.3489], ["C", 0.5, 0.3333, 0.3489], ["C", 0.6667, 0.6667, 0.3489], ["C", 0.8333, 0.0, 0.3489], ["C", 0.6667, 0.1667, 0.3489], ["C", 0.8333, 0.5, 0.3489], ["C", 0.0, 0.8333, 0.3489], ["C", 0.0, 0.3333, 0.3489], ["H", 0.1667, 0.6667, 0.3266], ["H", 0.3333, 0.0, 0.3266], ["H", 0.1667, 0.1667, 0.3266], ["H", 0.3333, 0.5, 0.3266], ["H", 0.5, 0.8333, 0.3266], ["H", 0.5, 0.3333, 0.3266], ["H", 0.6667, 0.6667, 0.3266], ["H", 0.8333, 0.0, 0.3266], ["H", 0.6667, 0.1667, 0.3266], ["H", 0.8333, 0.5, 0.3266], ["H", 0.0, 0.8333, 0.3266], ["H", 0.0, 0.3333, 0.3266], ["Si", 0.0021, 0.502, 0.0001], ["Si", 0.1688, 0.8332, 0.0004], ["Si", 0.0026, 0.0014, 0.0007], ["Si", 0.1669, 0.3338, 0.9985], ["Si", 0.3342, 0.6667, 0.9996], ["Si", 0.3403, 0.1674, 0.9979], ["Si", 0.4996, 0.4995, 1.0], ["Si", 0.6678, 0.8328, 0.9999], ["Si", 0.5001, 0.9951, 0.9999], ["Si", 0.6681, 0.334, 0.0018], ["Si", 0.832, 0.6645, 0.0008], ["Si", 0.8373, 0.1718, 0.0015], ["C", 0.1681, 0.6683, 0.0131], ["C", 0.3345, 0.999, 0.0126], ["C", 0.1713, 0.1677, 0.0114], ["C", 0.3328, 0.4996, 0.0124], ["C", 0.5012, 0.8315, 0.0131], ["C", 0.5007, 0.333, 0.0136], ["C", 0.6666, 0.6669, 0.0136], ["C", 0.836, 0.0024, 0.0131], ["C", 0.6668, 0.1652, 0.013], ["C", 0.8349, 0.4994, 0.0138], ["C", 0.0021, 0.834, 0.0128], ["C", 0.0025, 0.3358, 0.0137], ["Si", 0.167, 0.667, 0.0526], ["Si", 0.3333, 0.9998, 0.0523], ["Si", 0.1682, 0.1672, 0.0518], ["Si", 0.3331, 0.4999, 0.0521], ["Si", 0.4999, 0.8326, 0.0524], ["Si", 0.4996, 0.333, 0.0526], ["Si", 0.6662, 0.6665, 0.0526], ["Si", 0.8338, 0.0004, 0.0527], ["Si", 0.6663, 0.1661, 0.0527], ["Si", 0.8334, 0.4997, 0.0529], ["Si", 0.0006, 0.8334, 0.0526], ["Si", 0.0007, 0.334, 0.0527], ["C", 0.1667, 0.5, 0.0656], ["C", 0.3333, 0.8333, 0.0656], ["C", 0.1667, 1.0, 0.0656], ["C", 0.3333, 0.3333, 0.0656], ["C", 0.5, 0.6667, 0.0656], ["C", 0.5, 0.1667, 0.0656], ["C", 0.6667, 0.5, 0.0656], ["C", 0.8333, 0.8333, 0.0656], ["C", 0.6667, 1.0, 0.0656], ["C", 0.8333, 0.3333, 0.0656], ["C", 0.0, 0.6667, 0.0656], ["C", 0.0, 0.1667, 0.0656], ["Si", 0.1667, 0.5, 0.1052], ["Si", 0.3333, 0.8333, 0.1052], ["Si", 0.1667, 1.0, 0.1052], ["Si", 0.3333, 0.3333, 0.1052], ["Si", 0.5, 0.6667, 0.1052], ["Si", 0.5, 0.1667, 0.1052], ["Si", 0.6667, 0.5, 0.1052], ["Si", 0.8333, 0.8333, 0.1052], ["Si", 0.6667, 1.0, 0.1052], ["Si", 0.8333, 0.3333, 0.1052], ["Si", 0.0, 0.6667, 0.1052], ["Si", 0.0, 0.1667, 0.1052], ["C", 0.1667, 0.6667, 0.1184], ["C", 0.3333, 0.0, 0.1184], ["C", 0.1667, 0.1667, 0.1184], ["C", 0.3333, 0.5, 0.1184], ["C", 0.5, 0.8333, 0.1184], ["C", 0.5, 0.3333, 0.1184], ["C", 0.6667, 0.6667, 0.1184], ["C", 0.8333, 0.0, 0.1184], ["C", 0.6667, 0.1667, 0.1184], ["C", 0.8333, 0.5, 0.1184], ["C", 0.0, 0.8333, 0.1184], ["C", 0.0, 0.3333, 0.1184], ["Si", 0.1667, 0.6667, 0.1578], ["Si", 0.3333, 0.0, 0.1578], ["Si", 0.1667, 0.1667, 0.1578], ["Si", 0.3333, 0.5, 0.1578], ["Si", 0.5, 0.8333, 0.1578], ["Si", 0.5, 0.3333, 0.1578], ["Si", 0.6667, 0.6667, 0.1578], ["Si", 0.8333, 0.0, 0.1578], ["Si", 0.6667, 0.1667, 0.1578], ["Si", 0.8333, 0.5, 0.1578], ["Si", 0.0, 0.8333, 0.1578], ["Si", 0.0, 0.3333, 0.1578], ["C", 1.0, 0.5, 0.1708], ["C", 0.1667, 0.8333, 0.1708], ["C", 0.0, 0.0, 0.1708], ["C", 0.1667, 0.3333, 0.1708], ["C", 0.3333, 0.6667, 0.1708], ["C", 0.3333, 0.1667, 0.1708], ["C", 0.5, 0.5, 0.1708], ["C", 0.6667, 0.8333, 0.1708], ["C", 0.5, 1.0, 0.1708], ["C", 0.6667, 0.3333, 0.1708], ["C", 0.8333, 0.6667, 0.1708], ["C", 0.8333, 0.1667, 0.1708], ["Si", 1.0, 0.5, 0.2104], ["Si", 0.1667, 0.8333, 0.2104], ["Si", 0.0, 0.0, 0.2104], ["Si", 0.1667, 0.3333, 0.2104], ["Si", 0.3333, 0.6667, 0.2104], ["Si", 0.3333, 0.1667, 0.2104], ["Si", 0.5, 0.5, 0.2104], ["Si", 0.6667, 0.8333, 0.2104], ["Si", 0.5, 1.0, 0.2104], ["Si", 0.6667, 0.3333, 0.2104], ["Si", 0.8333, 0.6667, 0.2104], ["Si", 0.8333, 0.1667, 0.2104], ["C", 0.1667, 0.6667, 0.2236], ["C", 0.3333, 0.0, 0.2236], ["C", 0.1667, 0.1667, 0.2236], ["C", 0.3333, 0.5, 0.2236], ["C", 0.5, 0.8333, 0.2236], ["C", 0.5, 0.3333, 0.2236], ["C", 0.6667, 0.6667, 0.2236], ["C", 0.8333, 0.0, 0.2236], ["C", 0.6667, 0.1667, 0.2236], ["C", 0.8333, 0.5, 0.2236], ["C", 0.0, 0.8333, 0.2236], ["C", 0.0, 0.3333, 0.2236], ["H", 0.1667, 0.6667, 0.2459], ["H", 0.3333, 0.0, 0.2459], ["H", 0.1667, 0.1667, 0.2459], ["H", 0.3333, 0.5, 0.2459], ["H", 0.5, 0.8333, 0.2459], ["H", 0.5, 0.3333, 0.2459], ["H", 0.6667, 0.6667, 0.2459], ["H", 0.8333, 0.0, 0.2459], ["H", 0.6667, 0.1667, 0.2459], ["H", 0.8333, 0.5, 0.2459], ["H", 0.0, 0.8333, 0.2459], ["H", 0.0, 0.3333, 0.2459], ["O", 0.0946, 0.5318, 0.726], ["O", 0.651, 0.1927, 0.7038], ["O", 0.1495, 0.7759, 0.831], ["O", 0.3312, 0.6718, 0.9656], ["Ga", 0.4984, 0.3282, 0.8286], ["O", 0.5066, 0.3309, 0.6596], ["O", 0.5692, 0.0086, 0.8066], ["O", 0.9974, 0.1968, 0.7103], ["N", 0.0212, 0.8606, 0.6636], ["N", 0.5785, 0.1629, 0.9121], ["N", 0.8756, 0.5385, 0.8785], ["Ga", 0.1787, 0.507, 0.6354], ["Ga", 0.5125, 0.1328, 0.7933], ["O", 0.9956, 0.379, 0.9112], ["Ga", 0.5215, 0.6816, 0.6335], ["N", 0.1558, 0.661, 0.6559], ["Ga", 0.6158, 0.0163, 0.845], ["Ga", 0.0754, 0.6018, 0.7612], ["N", 0.1338, 0.5354, 0.7912], ["Ga", 0.523, 0.1606, 0.9494], ["O", 0.6064, 0.517, 0.7614], ["Ga", 0.677, 0.9986, 0.6328], ["Zr", 0.9994, 0.7169, 0.6339], ["O", 0.4756, 0.0797, 0.7554], ["Ga", 0.0148, 0.3544, 0.9476], ["N", 0.5539, 0.5227, 0.8178], ["O", 0.8679, 0.6521, 0.8155], ["O", 0.8258, 0.5117, 0.6538], ["N", 0.983, 0.2188, 0.8219], ["O", 0.6786, 0.6899, 0.6574], ["O", 0.6672, 0.3232, 0.6053], ["O", 0.499, 0.5164, 0.6078], ["O", 0.2731, 0.3427, 0.7888], ["O", 0.884, 0.6015, 0.7633], ["O", 0.9897, 0.9874, 0.9652], ["N", 0.3483, 0.1861, 0.6078], ["O", 0.4774, 0.6925, 0.7788], ["Ga", 0.8442, 0.906, 0.8964], ["Ga", 0.9657, 0.613, 0.8429], ["Zr", 0.582, 0.6918, 0.8443], ["O", 0.7322, 0.7387, 0.8769], ["Ga", 0.8478, 0.8658, 0.6698], ["O", 0.0001, 0.982, 0.6047], ["O", 0.312, 0.4218, 0.7252], ["Ga", 0.2193, 0.6291, 0.825], ["N", 0.0631, 0.9861, 0.8145], ["O", 0.4177, 0.9828, 0.859], ["N", 0.1611, 0.1873, 0.6588], ["N", 0.155, 0.3292, 0.6101], ["Ga", 0.6384, 0.1037, 0.735], ["Ga", 0.7183, 0.5159, 0.7922], ["O", 0.1519, 0.3281, 0.9648], ["O", 0.6554, 0.8368, 0.6078], ["O", 0.5046, 0.4956, 0.9663], ["O", 0.8503, 0.1799, 0.9662], ["Zr", 0.9971, 0.8213, 0.7846], ["Ga", 0.0935, 0.6584, 0.6947], ["Ga", 0.4059, 0.3438, 0.7087], ["Ga", 0.6642, 0.5034, 0.9516], ["Ga", 0.6941, 0.3423, 0.8842], ["Ga", 0.0249, 0.1311, 0.6255], ["Ga", 0.9953, 0.1968, 0.6731], ["N", 0.5185, 0.3046, 0.8659], ["O", 0.2257, 0.839, 0.7088], ["O", 0.6661, 0.3345, 0.9668], ["Ga", 0.2098, 0.1436, 0.7897], ["N", 0.8447, 0.0531, 0.9137], ["N", 0.8325, 0.6587, 0.9654], ["O", 0.9386, 0.8172, 0.9131], ["Ga", 0.4904, 0.1525, 0.6223], ["O", 0.1731, 0.8273, 0.6074], ["O", 0.4981, 0.9934, 0.9656], ["N", 0.8501, 0.032, 0.6532], ["O", 0.8363, 0.8567, 0.7113], ["N", 0.358, 0.1371, 0.8117], ["Ga", 0.1246, 0.3721, 0.7297], ["Ga", 0.9215, 0.0269, 0.8252], ["Ga", 0.2532, 0.7429, 0.9426], ["O", 0.843, 0.668, 0.6059], ["O", 0.8205, 0.1656, 0.6072], ["Ga", 0.3304, 0.8258, 0.6415], ["O", 0.5091, 0.8431, 0.6502], ["Ga", 0.9845, 0.8189, 0.9506], ["O", 0.1905, 0.0291, 0.8721], ["O", 0.5022, 0.9982, 0.6059], ["N", 0.0661, 0.5046, 0.8512], ["O", 0.6498, 0.3248, 0.8034], ["Ga", 0.4529, 0.5106, 0.7829], ["O", 0.3612, 0.1636, 0.9639], ["O", 0.3568, 0.0132, 0.6546], ["O", 0.0237, 0.2516, 0.7596], ["O", 0.6794, 0.8482, 0.966], ["O", 0.6035, 0.4939, 0.7049], ["N", 0.7485, 0.1991, 0.8646], ["Zr", 0.642, 0.8805, 0.7848], ["Zr", 0.3388, 0.336, 0.6339], ["Ga", 0.0923, 0.3452, 0.7933], ["N", 0.117, 0.0285, 0.7563], ["Ga", 0.8296, 0.0083, 0.9513], ["O", 0.5868, 0.9038, 0.8803], ["Ga", 0.2141, 0.9754, 0.8367], ["O", 0.3251, 0.6661, 0.6085], ["N", 0.393, 0.6951, 0.8452], ["Ga", 0.1944, 0.0347, 0.6713], ["Zr", 0.2677, 0.9818, 0.737], ["O", 0.9122, 0.6308, 0.707], ["N", 0.2323, 0.723, 0.9044], ["Zr", 0.7727, 0.6463, 0.7297], ["O", 0.1594, 0.828, 0.9638], ["Ga", 0.6654, 0.5156, 0.6671], ["Ga", 0.7002, 0.0877, 0.8997], ["Zr", 0.9234, 0.0324, 0.7403], ["Ga", 0.3801, 0.7981, 0.8768], ["N", 0.7217, 0.8964, 0.827], ["Ga", 0.8026, 0.6355, 0.8975], ["O", 0.3557, 0.5255, 0.6515], ["O", 0.6581, 0.4763, 0.9143], ["Zr", 0.3933, 0.1202, 0.885], ["O", 0.0111, 0.5041, 0.9659], ["N", 0.3425, 0.1448, 0.7032], ["O", 0.8222, 0.8348, 0.7684], ["O", 0.9892, 0.4954, 0.6072], ["N", 0.727, 0.0202, 0.7518], ["O", 0.6389, 0.1657, 0.6487], ["Ga", 0.0626, 0.5457, 0.8914], ["O", 0.1606, 0.8036, 0.766], ["Ga", 0.9322, 0.3063, 0.8486], ["Ga", 0.504, 0.1587, 0.6801], ["Zr", 0.8297, 0.3454, 0.6345], ["O", 0.0003, 0.3574, 0.6567]]}, "definitions": "The barrier for holes is the channel's valence edge less the insulator's, and that for electrons is the insulator's conduction edge less the channel's. By our own rule, the glass's valence edge passes over one filled level for every 20 anions, which in oxides usually puts it 0.2 to 0.7 eV under the highest, and with nitrogen can put it further. Its conduction edge passes over up to as many empty levels that are spread over fewer than ten atoms.", "run_times": ["r²SCAN and HSE06 on the channel's crystal (8 atoms): 8 s on 16 vCPUs (Intel Xeon).", "melt, quench and vibrations of the glass with PET-MAD, 6 runs (122 atoms): 2,583 to 2,715 s each on 4 vCPUs (AMD EPYC).", "r²SCAN relaxation of the glass in the DFT code, 6 runs (122 atoms): 161 to 732 s each on 16 vCPUs (AMD EPYC, Intel Xeon).", "levels of the glass in the DFT code, once with HSE06 and twice with dielectric-dependent PBE0, 6 runs (122 atoms): 351 to 738 s each on 16 vCPUs (AMD EPYC, Intel Xeon).", "melt and quench of the insulator on the channel with PET-MAD, 10 runs (298 atoms): 1,247 to 2,070 s each on 16 vCPUs (AMD EPYC, Intel Xeon).", "r²SCAN relaxation of the stack in the DFT code, 10 runs (394 atoms): 254 to 827 s each on 16 vCPUs (AMD EPYC, Intel Xeon)."]}